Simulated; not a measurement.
{"formula": "CaAgAu4", "space_group": "F-43m", "property": "electric field gradients and quadrupole couplings", "method": {"name": "r²SCAN", "program": "dft", "known_error": "These runs use's own PAW data, which differ from the ground state's."}, "notes": ["The gradients are for atoms at rest. Vzz is the tensor's principal value of largest size. A coupling is the size of eQVzz/h, for the isotope's tabulated quadrupole moment Q (Stone, IAEA, INDC(NDS)-0833, 2021).", "Spin–orbit coupling is left out, which can move the gradients at and beside Au. In our tests it moved some heavy elements' by next to nothing, and Bi's in Bi₂Se₃ by over half."], "values": {"sites": {"Ca": {"Vzz_1e21_V_per_m2": 0.0}, "Ag": {"Vzz_1e21_V_per_m2": 0.0}, "Au": {"Vzz_1e21_V_per_m2": -28.7, "asymmetry": 0.0, "Vzz_axis": "along ⟨111⟩", "isotope": "197Au", "quadrupole_coupling_size_MHz": 379, "highest_NQR_line_MHz": 190}}}, "structure": {"cell": {"a": 7.805}, "sites": [["Ca", "4a", 0, 0, 0], ["Ag", "4c", 0.25, 0.25, 0.25], ["Au", "16e", 0.6246, 0.6246, 0.6246]], "relaxed_in": "r²SCAN", "starting_structure": "a calculated one from the Open Quantum Materials Database"}, "ground_state": {"method": "r²SCAN", "program": "dft", "energy_above_hull_meV_per_atom": 12, "magnetic_order": "none"}, "notes_on_the_results": {"notes": ["Among the atoms of Au, Vzz lies along 4 different directions.", "By Löwdin's projections in the DFT code, Au's d orbitals hold 9.72 electrons, and dxy + dx²−y² − (dxz + dyz)/2 − dz² is +0.04, with z along the axis of Vzz. These counts move charge from anions to cations, so they compare only between sites with like neighbours, and to about 0.03 electron. A positive imbalance makes Vzz more positive, but uneven p orbitals, which aren't counted, often outweigh it.", "The gradient at Au is less sure than the known error says. Those of linear gold(I) were 11 to 38% too small, and those of square-planar gold(III) up to 1.9 mm/s off, most of all where the measured one is near zero."]}, "run_times": {"this_property": ["r²SCAN single point with electric field gradients (6 atoms, 15×15×15 k-mesh): 53 s on 4 vCPUs (Intel Xeon).", "r²SCAN single point with electric field gradients on a coarser k-mesh as a check (6 atoms, 12×12×12 k-mesh): 12 s on 4 vCPUs (Intel Xeon).", "r²SCAN single point (6 atoms, 9×9×9 k-mesh): 16 s on 4 vCPUs (AMD EPYC).", "Together these used 5.4 vCPU-minutes."]}}